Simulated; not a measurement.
{"formula": "MnIn2Se2S2", "space_group": "C2", "property": "magnetic ground state among collinear orders", "method": {"name": "r²SCAN+rVV10", "program": "dft", "known_error": "On insulators without a U in our tests, it told rightly whether a magnet has a net moment or is an antiferromagnet in 124 of 135, missed measured ordered moments by 0.4 μB on average, and gave an order to 9 of 22 that really have none. Its competing phases and elements may have used one too. Put on one zero, their energies agreed within 0.13 meV per atom in nine of ten, but about one magnetic run in fifty ended in another state."}, "notes": ["The moments are spins alone, and a site's is that within a sphere whose radius is about 0.4 of its atom's shortest bond.", "Without a U, the gap in r²SCAN+rVV10 of a compound with moments on an open d shell can be several times too narrow."], "caution": "Some of these results are doubtful; see the notes after them.", "structure": {"cell": {"a": 7.992, "b": 11.298, "c": 5.648, "beta": 134.29}, "sites": [["Mn", "2a", 0, 0, 0], ["In", "2a", 0, 0.5073, 0], ["In", "2b", 0, 0.2605, 0.5], ["Se", "4c", 0.2313, 0.6422, 0.5153], ["S", "4c", 0.2381, 0.8789, 0.9806]], "relaxed_in": "r²SCAN+rVV10", "starting_structure": "a calculated one from the Open Quantum Materials Database"}, "values": {"magnetic_order": "antiferromagnetic", "kind_of_order_is_decided_in_this_method": true, "net_moment_μB_per_formula_unit": 0.0, "site_moments_μB": {"Mn": [4.19, -4.19]}, "list_of_orders": [{"order": "the ground state's order (spins opposed in none of the Mn–Mn pairs at 5.65 Å, all at 5.72 Å and half at 6.92 Å)", "energy_meV_per_magnetic_atom": -9.1}, {"order": "spins opposed in all of the Mn–Mn pairs at 5.65 Å, none at 5.72 Å and half at 6.92 Å", "energy_meV_per_magnetic_atom": -8.9}, {"order": "spins opposed in all of the Mn–Mn pairs at 5.65 Å, all at 5.72 Å and all at 6.92 Å", "energy_meV_per_magnetic_atom": -3.6}, {"order": "spins opposed in all of the Mn–Mn pairs at 5.65 Å, all at 5.72 Å and none at 6.92 Å", "energy_meV_per_magnetic_atom": -3.3}, {"order": "parallel spins", "energy_meV_per_magnetic_atom": 0}]}, "ground_state": {"method": "r²SCAN+rVV10", "program": "dft", "energy_above_hull_meV_per_atom": 37}, "notes_on_the_results": {"notes": ["By their coarse meshes of k-points, the list's energies can be several meV off.", "Spins are parallel out to 5.65 Å, and opposed in all of the Mn–Mn pairs at 5.72 Å and in half at 6.92 Å. The spins form alternating (110) layers, 5.1 Å apart.", "This is the lowest state found from six collinear starts. The list's distances and energies, per Mn, are from rougher runs with fewer k-points, on the structure relaxed from parallel spins. With the full k-points, and relaxed only where that promised a gain, this state lies 8.7 meV per Mn below parallel spins. Relaxing this order promised next to no gain, so its structure is the one to which the parallel start relaxed. The list leaves out further states, from −3.0 up."]}}